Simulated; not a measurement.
{"material": "amorphous Ga₃₀As₅S₆₅", "nominal_atomic_percent": {"As": 5.0, "Ga": 30.0, "S": 65.0}, "how_its_cells_were_made": "A learned potential (a NEP) cooled 6 melts of about 100 atoms (starting temperature 1200 K) at 0.7 K/ps, under 0.3 GPa, and another, PET-MAD, annealed them. VASP, in r²SCAN+rVV10 without spin, then relaxed each glass's atoms and volume at 0 K. The melts were cooled under a load, which was chosen to bring six trial glasses near their measured densities. So fast a quench leaves more disorder than a real glass has, and the composition may really crystallise or unmix.", "cell": "Number 2 of 6. One cell's values scatter about the glass's.", "atoms_in_the_cell": {"As": 5, "Ga": 31, "S": 67}, "structure": {"method": "A learned potential's quench, last relaxed in r²SCAN+rVV10 by our DFT code.", "cubic_cell_side_angstrom": 13.365, "positions_angstrom": {"As": [[6.27, 3.02, 0.9], [12.34, 2.42, 2.92], [12.32, 11.59, 11.62], [6.37, 9.62, 4.03], [11.57, 6.65, 11.87]], "Ga": [[3.46, 4.87, 1.51], [2.03, 3.36, 4.16], [5.01, 1.34, 11.51], [13.01, 1.42, 8.69], [8.05, 12.36, 1.82], [8.86, 1.94, 3.12], [4.23, 13.36, 7.15], [0.48, 11.81, 1.78], [7.68, 13.0, 5.35], [6.06, 11.7, 12.79], [8.34, 9.06, 0.84], [1.78, 8.44, 9.93], [7.35, 12.78, 9.01], [0.27, 4.7, 0.82], [6.34, 2.99, 7.42], [6.7, 6.22, 2.57], [1.79, 8.14, 6.76], [1.35, 11.97, 7.88], [10.83, 8.18, 7.33], [6.11, 7.14, 9.11], [1.4, 13.11, 4.38], [9.17, 9.59, 9.45], [4.25, 11.83, 1.82], [9.4, 1.88, 7.24], [12.0, 1.53, 12.46], [10.43, 3.56, 10.22], [2.01, 13.3, 11.15], [9.1, 5.42, 7.46], [0.11, 8.7, 0.05], [3.22, 5.06, 7.78], [3.74, 6.47, 4.45]], "S": [[8.37, 3.46, 1.47], [12.37, 6.66, 0.74], [7.48, 7.24, 7.17], [1.0, 7.48, 11.74], [8.78, 4.99, 9.62], [6.92, 1.35, 4.15], [0.16, 4.4, 3.15], [5.82, 5.65, 4.49], [4.99, 9.15, 8.69], [1.58, 2.31, 7.73], [3.25, 0.87, 12.73], [7.53, 8.47, 10.69], [12.53, 9.32, 4.5], [9.48, 7.78, 3.62], [12.27, 4.7, 11.06], [9.73, 13.33, 6.17], [11.85, 3.21, 0.66], [2.31, 5.06, 5.68], [4.55, 6.8, 10.85], [5.8, 12.64, 10.73], [8.97, 6.0, 2.74], [0.34, 7.76, 4.9], [5.65, 5.29, 0.69], [2.75, 6.75, 2.47], [9.27, 11.8, 9.55], [12.65, 12.73, 7.94], [8.27, 11.08, 13.2], [1.18, 11.19, 11.5], [9.39, 5.88, 12.58], [8.54, 9.03, 7.2], [0.36, 1.58, 10.89], [3.71, 8.34, 5.73], [5.46, 5.17, 7.83], [8.11, 11.14, 3.82], [3.09, 12.64, 9.14], [0.94, 9.69, 8.2], [8.24, 3.66, 6.19], [10.21, 8.93, 2.06], [6.04, 13.26, 1.18], [12.82, 12.09, 3.81], [2.34, 13.15, 2.26], [2.61, 3.32, 9.29], [11.59, 9.76, 12.67], [10.06, 1.65, 11.38], [1.21, 9.72, 1.66], [7.69, 1.71, 8.86], [4.59, 2.05, 6.32], [4.51, 2.64, 9.64], [11.6, 10.03, 6.12], [2.14, 4.36, 13.1], [9.86, 0.2, 2.12], [4.07, 8.79, 10.52], [4.6, 10.91, 3.83], [0.71, 1.77, 5.11], [11.3, 2.86, 8.13], [6.73, 2.66, 12.09], [2.65, 12.06, 5.98], [4.26, 10.53, 13.36], [8.07, 7.38, 12.48], [6.23, 12.13, 7.05], [1.66, 6.6, 8.45], [10.95, 6.17, 6.46], [11.18, 8.64, 9.48], [12.37, 12.85, 0.21], [3.7, 2.99, 2.8], [10.59, 3.11, 4.09], [6.39, 8.53, 1.95]]}}, "density": {"method": "The volume that VASP's r²SCAN+rVV10 gave after the learned potential's quench.", "known_error": "It was about 4% under the measured density in 32 chalcogenide glasses and films.", "g_per_cm3": 3.26}, "thermal_conductivity": {"method": "Calculated by the harmonic theory of Allen and Feldman, in r²SCAN+rVV10 without spin, by our plane-wave PAW DFT code. That relaxed the cell's atoms again at its volume, to 0.003 eV/Å, and found its force constants by perturbation theory, at 420 eV and Γ. They were interpolated to 4×4×4 wavevectors. The long-ranged forces of the Born charges are left out in this cell, where the filled and empty levels at that k-point, which may be a defect's, lie within 0.5 eV, and the levels there are smeared by 0.05 eV. A mode's diffusivity sums its couplings to the others by the heat flux, and we gave that sum's delta function a Gaussian's standard deviation of 0.6 meV, which is four spacings of the lower half of the modes. The modes have Bose–Einstein statistics, and the structure is frozen at every temperature. Anharmonicity, the long free paths of sound waves, any electrons' heat and a film's interfaces are left out.", "known_error": "It usually reads low, and it failed its check on changes. For about 35 chalcogenide glasses and films at room temperature, it gave a median of about 0.75 of the measured value, and 0.6 to 1.15 for eight in ten. Most bulk selenides read about 0.7, as did Ge₂Sb₂Te₅, the best-measured film, while one laboratory's films and two Te-rich glasses mostly read high. It followed the changes among bulk Ge–Ga–Se glasses, but among like tellurides it did worse than assuming none. Other temperatures are unchecked, and many such glasses soften or crystallise below 600 K.", "at_300_k_w_per_m_k": 0.273, "along_x_y_and_z_at_300_k_w_per_m_k": [0.264, 0.278, 0.277], "by_temperature_w_per_m_k": {"100 K": 0.222, "150 K": 0.248, "200 K": 0.261, "250 K": 0.269, "300 K": 0.273, "400 K": 0.277, "500 K": 0.28, "600 K": 0.281}}, "run_times": ["r²SCAN+rVV10 relaxation, perturbation theory and Allen–Feldman sums in our DFT code (103 atoms): 726 s on 16 vCPUs (AMD EPYC)."]}